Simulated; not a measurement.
{"formula": "RbK2AcCl6", "space_group": "P2_1/c", "property": "relaxed structure and formation energy", "method": {"name": "r²SCAN+rVV10", "program": "dft", "known_error": "On compounds with a large volume per atom in our tests, it missed measured formation enthalpies by 0.06 eV per atom and volumes by 1.7% on average."}, "notes": ["The values with spin–orbit coupling rest on a further run, with no atom moved. All the others leave it out.", "The hull is built from a list of measured and predicted phases of these elements, in the same method. Most of those were relaxed by a learned potential and then loosely by DFT, which in a few left the potential's cell as it was.", "A label such as Cl1 counts that element's sites, in the structure's order.", "The formation energy is relative to bcc Rb, bcc K, fcc Ac and Cl₂ molecules.", "Our list of phases has no other structure of this formula, so none was compared.", "Actinium has no stable isotope, so this crystal is radioactive.", "The gap of a halide in r²SCAN+rVV10 is typically 25 to 35% too narrow, by our tests."], "structure": {"cell": {"a": 7.628, "b": 8.255, "c": 12.7, "beta": 121.85}, "sites": [["Rb", "2a", 0, 0, 0], ["K", "4e", 0.2007, 0.0767, 0.7303], ["Ac", "2d", 0.5, 0, 0.5], ["Cl", "4e", 0.135, 0.1689, 0.446], ["Cl", "4e", 0.2342, 0.7191, 0.3992], ["Cl", "4e", 0.4232, 0.0929, 0.2606]], "relaxed_in": "r²SCAN+rVV10", "before_relaxation": {"source": "a calculated one from the Alexandria database", "space_group": "P2_1/c", "cell": {"a": 7.839, "b": 8.3, "c": 13.59, "beta": 123.74}, "sites": [["Rb", "2a", 0, 0, 0], ["K", "4e", 0.2102, 0.0701, 0.7385], ["Ac", "2d", 0.5, 0, 0.5], ["Cl", "4e", 0.1382, 0.1798, 0.4325], ["Cl", "4e", 0.2358, 0.7188, 0.4061], ["Cl", "4e", 0.4226, 0.0825, 0.2712]]}}, "values": {"formation_energy_eV_per_atom": -2.503, "energy_above_hull_meV_per_atom": 77, "cohesive_energy_eV_per_atom": 3.94, "band_gap_eV": 5.79, "gap_is_direct": false, "least_direct_gap_eV": 5.83, "density_g_per_cm3": 2.95, "volume_Å3_per_atom": 33.97, "magnetic_order": "none", "formation_energy_with_spin_orbit_eV_per_atom": -2.502, "band_gap_with_spin_orbit_eV": 5.78, "least_direct_gap_with_spin_orbit_eV": 5.79, "dimensions_of_bonding": 3, "is_polar": false, "nearest_neighbours_Å": {"Ac–Cl": 2.86, "K–Cl": 3.1, "Rb–Cl": 3.12}, "neighbours": {"Rb": "6 Cl (2 at 3.12, 2 at 3.24 and 2 at 3.27 Å) [RbCl₆ octahedron, angles 76 to 104°]", "K": "7 Cl at 3.10 to 3.69 Å", "Ac": "6 Cl (2 at 2.86, 2 at 2.88 and 2 at 2.90 Å) [AcCl₆ octahedron, angles 85 to 95°]", "Cl1": "1 Ac at 2.86 Å, 3 K (1 at 3.10, 1 at 3.46 and 1 at 3.69 Å) and 1 Rb at 3.12 Å", "Cl2": "1 Ac at 2.90 Å, 2 K at 3.17 and 3.29 Å and 1 Rb at 3.24 Å", "Cl3": "1 Ac at 2.88 Å, 2 K at 3.13 and 3.14 Å and 1 Rb at 3.27 Å"}, "lowest_mixture_of_other_formulas": [{"formula": "Rb2AcCl5", "space_group": "Pnma", "share_of_atoms": 0.4, "formation_energy_eV_per_atom": -2.657, "structure_is_by_analogy": true}, {"formula": "KCl", "space_group": "Fm-3m", "share_of_atoms": 0.3, "formation_energy_eV_per_atom": -2.288, "structure_is_from": "the Materials Project"}, {"formula": "KAcCl4", "space_group": "Pnma", "share_of_atoms": 0.3, "formation_energy_eV_per_atom": -2.773, "structure_is_by_analogy": true}], "energy_above_that_mixture_meV_per_atom": 77}, "notes_on_the_results": {"notes": ["DFT reaches this structure both by itself and after a learned potential has taken the relaxation's first steps. No distortion of lower symmetry was looked for, except any that an order of spins or orbitals brings, so the crystal may be unstable against one.", "No moments survive from a start with parallel spins.", "The band gap is indirect, from a point near k = (0.09, 0.35, 0.32) to Γ. The least direct gap lies at Γ. Here k is in the reciprocal axes of the conventional cell."]}, "run_times": {"relaxation_and_ground_state": ["The learned potential PET-MAD, first guess at the structure, which DFT may not use (20 atoms): 16 s on 4 vCPUs (Intel Xeon).", "r²SCAN+rVV10 single point, 3 runs (20 atoms): from 30 s (60 k-points) to 58 s (18 k-points, spin-polarised) on 16 vCPUs (Intel Xeon), summing to 2.2 min.", "r²SCAN+rVV10 single point (20 atoms, 12 k-points): 63 s on 4 vCPUs (Intel Xeon).", "r²SCAN+rVV10 relaxation, 3 runs (20 atoms): from 27 s (12 k-points, 2 steps) to 2.3 min (8 k-points, 8 steps) on 16 vCPUs (Intel Xeon), summing to 4.2 min.", "r²SCAN+rVV10 single point with band energies, 3 runs (20 atoms, 18 k-points): from 30 s (bands at 15 k-points) to 58 s (bands at 69 k-points) on 16 vCPUs (Intel Xeon), summing to 2.3 min.", "r²SCAN+rVV10+SOC single point with band energies (20 atoms, 12 k-points, bands at 14 k-points): 2.5 min on 16 vCPUs (Intel Xeon).", "Together these used 3.1 vCPU-hours."]}}